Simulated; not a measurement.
{"formula": "C10H15Cl2N3Zn", "space_group": "P-1", "property": "spin–orbit splittings at the band edges", "method": {"name": "r²SCAN with spin–orbit coupling", "program": "dft", "known_error": "In our tests on 11 semiconductors with no atom heavier than tellurium, r²SCAN's split-off energies were typically 5% under the measured ones (in Carrier and Wei, arXiv:cond-mat/0403409), while its gaps are usually too narrow, and its spin splittings have had only one test against measurement (Sakano et al., arXiv:1205.3005)."}, "notes": ["The bands, and so the gap, were made self-consistent with spin–orbit coupling, with no atom moved.", "The crystal has an inversion, which with time reversal keeps every level twofold, so no band's spins are split.", "Coordinates of k are in the reciprocal axes of the conventional cell.", "The remaining notes are on the crystal's structure and ground state.", "In a crystal of molecules, the gap in r²SCAN+rVV10 was typically 35 to 45% narrower than by G₀W₀ in our tests."], "structure": {"cell": {"a": 8.176, "b": 8.131, "c": 10.492, "alpha": 111.06, "beta": 95.99, "gamma": 104.82}, "sites": [["N", "2i", 0.1109, 0.1582, 0.3658], ["N", "2i", 0.2179, 0.0013, 0.786], ["N", "2i", 0.2231, 0.3074, 0.9898], ["H", "2i", 0.0408, 0.2928, 0.2424], ["H", "2i", 0.0589, 0.4162, 0.4238], ["H", "2i", 0.0845, 0.147, 0.4562], ["H", "2i", 0.0979, 0.4913, 0.0874], ["H", "2i", 0.1982, 0.8256, 0.5802], ["H", "2i", 0.2545, 0.7371, 0.7057], ["H", "2i", 0.3396, 0.3856, 0.4689], ["H", "2i", 0.3301, 0.245, 0.2927], ["H", "2i", 0.348, 0.693, 0.2841], ["H", "2i", 0.3533, 0.1118, 0.5311], ["H", "2i", 0.3638, -0.0095, 0.3558], ["H", "2i", 0.367, 0.6754, 0.9061], ["H", "2i", 0.3734, 0.3896, 0.713], ["H", "2i", 0.4655, 0.0285, 0.8822], ["H", "2i", 0.4673, 0.8032, 0.534], ["Zn", "2i", 0.0168, 0.1175, 0.8051], ["C", "2i", 0.0162, 0.2775, 0.3387], ["C", "2i", 0.1765, 0.8162, 0.6792], ["C", "2i", 0.2185, 0.4591, 0.0922], ["C", "2i", 0.2992, 0.2412, 0.3906], ["C", "2i", 0.3569, 0.0834, 0.8798], ["C", "2i", 0.3599, 0.5716, 0.203], ["C", "2i", 0.3685, 0.2594, 0.993], ["C", "2i", 0.3929, 0.1283, 0.4387], ["C", "2i", 0.4836, 0.6351, 0.9018], ["C", "2i", 0.4886, 0.4754, 0.7948], ["Cl", "2i", 0.0254, 0.3018, 0.6826], ["Cl", "2i", 0.1921, 0.8789, 0.068]], "relaxed_in": "r²SCAN+rVV10", "starting_structure": "a measured one from the Crystallography Open Database"}, "values": {"r²SCAN_gap_without_the_coupling_eV": 2.58, "r²SCAN_gap_with_the_coupling_eV": 2.58, "valence_top_at": "near k = (−0.08, 0.29, 0.17)", "conduction_bottom_at": "zone-boundary point k = (0, 0.5, 0)", "valence_spin_splitting_meV": 0, "valence_spin_splitting_coefficient_α_eV_Å": 0, "conduction_spin_splitting_meV": 0, "conduction_spin_splitting_coefficient_α_eV_Å": 0}, "ground_state": {"method": "r²SCAN+rVV10", "program": "dft", "energy_above_hull_meV_per_atom": 159, "magnetic_order": "none"}, "notes_on_the_results": {"notes": ["Without the coupling, neither edge is a threefold level that lies clear of the other bands, so no split-off energy is given.", "The remaining notes are on the crystal's structure and ground state.", "Its volume ends 8% smaller than in the measured structure from which it began. The calculation leaves out thermal and zero-point expansion."]}, "run_times": {"this_property": ["r²SCAN single point, 2 runs (62 atoms): 18 s (18 k-points) and 37 s (75 k-points) on 16 vCPUs (Intel Xeon).", "r²SCAN single point with band energies, 3 runs (62 atoms, 18 k-points): from 21 s (bands at 38 k-points) to 24 s (bands at 30 k-points) on 16 vCPUs (Intel Xeon), summing to 68 s.", "r²SCAN+SOC single point with band energies (62 atoms, 18 k-points, with a search for the band edges over many further k-points): 65 s on 16 vCPUs (Intel Xeon).", "Together these used 50 vCPU-minutes."]}}